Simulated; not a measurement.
{"formula": "RbCoScCl6", "space_group": "C2", "property": "relaxed structure and formation energy", "method": {"name": "r²SCAN+U+rVV10 (U = 2.3 eV on Co)", "program": "dft", "known_error": "On oxides and halides with a U in our tests, it missed measured formation enthalpies by 0.03 eV per atom and volumes by 2% on average. Its competing phases and elements may have used any of our builds. Put on one zero, their energies agreed within 0.13 meV per atom in nine of ten, but about one magnetic run in fifty ended in another state."}, "notes": ["A learned potential took the relaxation's first steps, and DFT finished it. No distortion of lower symmetry was looked for, except any that an order of spins or orbitals brings, so the crystal may be unstable against one.", "The hull is built from a list of measured and predicted phases of these elements, in the same method. Most of those were relaxed by a learned potential and then loosely by DFT, which in a few left the potential's cell as it was.", "The energies of the metals with a U, and of O₂, F₂ and Cl₂, each have a shift that is fitted to measured formation enthalpies.", "A label such as Cl1 counts that element's sites, in the structure's order.", "The crystal's structure is within 0.1 Å of space group P312.", "Our list of phases has no other structure of this formula, so none was compared.", "In our tests on five chlorides and bromides, the gap in r²SCAN with a U was up to 1.5 eV too narrow.", "r²SCAN+U+rVV10 can choose the wrong magnetic order, or give one to a crystal that really has none.", "With a U, an order of the d orbitals can distort a crystal far more than it really does."], "caution": "Some of these results are doubtful; see the notes after them.", "structure": {"cell": {"a": 6.382, "b": 11.093, "c": 7.24, "beta": 90.09}, "sites": [["Rb", "2a", 0, 0, 0], ["Co", "2b", 0, 0.6667, 0.5], ["Sc", "2b", 0, 0.3339, 0.5], ["Cl", "4c", 0.1253, 0.5022, 0.6984], ["Cl", "4c", 0.1802, 0.815, 0.6944], ["Cl", "4c", 0.1872, 0.1838, 0.6958]], "relaxed_in": "r²SCAN+U+rVV10 (U = 2.3 eV on Co)", "before_relaxation": {"source": "a calculated one from the Alexandria database", "space_group": "P312", "cell": {"a": 6.48, "c": 7.414}, "sites": [["Rb", "1a", 0, 0, 0], ["Co", "1d", "1/3", "2/3", 0.5], ["Sc", "1f", "2/3", "1/3", 0.5], ["Cl", "6l", 0.0058, 0.3796, 0.6922]]}}, "values": {"formation_energy_eV_per_atom": -1.939, "energy_above_hull_meV_per_atom": 30, "band_gap_eV": 3.41, "gap_is_direct": false, "least_direct_gap_eV": 3.55, "density_g_per_cm3": 2.61, "volume_Å3_per_atom": 28.47, "magnetic_order": "ferromagnetic", "kind_of_order_is_decided_in_this_method": false, "net_moment_μB_per_formula_unit": 3.0, "dimensions_of_bonding": 3, "is_polar": false, "nearest_neighbours_Å": {"Co–Cl": 2.45, "Sc–Cl": 2.49, "Rb–Cl": 3.23}, "neighbours": {"Rb": "6 Cl (4 at 3.23 and 2 at 3.24 Å) [RbCl₆ octahedron, angles 79 to 102°]", "Co": "6 Cl (2 at 2.45 and 4 at 2.46 Å) [CoCl₆ octahedron, angles 84 to 98°]", "Sc": "6 Cl at 2.49 Å [ScCl₆ octahedron, angles 83 to 97°]", "Cl1": "1 Co at 2.46 Å, 1 Sc at 2.49 Å (Co–Cl–Sc 97°) and 1 Rb at 3.24 Å", "Cl2": "1 Co at 2.45 Å, 1 Sc at 2.49 Å (Co–Cl–Sc 97°) and 1 Rb at 3.23 Å", "Cl3": "1 Co at 2.46 Å, 1 Sc at 2.49 Å (Co–Cl–Sc 96°) and 1 Rb at 3.23 Å"}, "shortest_distances_of_other_pairs_Å": {"Co–Sc": 3.69}, "lowest_mixture_of_other_formulas": [{"formula": "Rb3Sc2Cl9", "space_group": "R-3c", "share_of_atoms": 0.518, "formation_energy_eV_per_atom": -2.423, "structure_is_by_analogy": true}, {"formula": "CoCl2", "space_group": "R-3m", "share_of_atoms": 0.333, "formation_energy_eV_per_atom": -1.06, "structure_is_from": "the Materials Project"}, {"formula": "ScCl3", "space_group": "R-3", "share_of_atoms": 0.148, "formation_energy_eV_per_atom": -2.426, "structure_is_from": "the Materials Project"}], "energy_above_that_mixture_meV_per_atom": 30}, "notes_on_the_results": {"notes": ["Another state ties with parallel spins, which are shown by convention.", "The lowest orders that were compared lie within 1 meV per magnetic atom of each other, so in this method the crystal would order only below about 10 K, if at all, unless other pairs of spins couple more strongly.", "The crystal's relaxation began in space group P312 with 9 atoms in the primitive cell, and didn't keep that symmetry.", "Through its 6 Cl, Co shares edges with 3 Sc. Through its 6 Cl, Sc shares edges with 3 Co. That count leaves out Rb.", "The formation energy is relative to bcc Rb, Co's fitted energy, hcp Sc (ferromagnetic in r²SCAN+rVV10, unlike the real metal; the moments lower that metal by about 40 meV per Sc atom) and Cl₂'s fitted energy.", "The magnetic order is undecided, since the lowest states are too close to rank with confidence.", "Occupations of the d shells' natural orbitals, out of 1 for each spin, with U = 2.3 eV on Co: Co, majority 1.00 × 5 and minority 0.99 × 2, 0.13 × 2, 0.03.", "The electrons with a U may settle in several states, and this is the lowest that a search found in this cell. The orbitals with a U have less symmetry than the starting structure, and the atoms were free to follow.", "The band gap runs from the top of the valence bands at Γ in the majority spin to the bottom of the conduction bands at the zone-boundary point k = (0, 1, 0) in the other. The least direct gap within one spin lies at Γ. Here k is in the reciprocal axes of the conventional cell."]}, "run_times": {"relaxation_and_ground_state": ["The learned potential PET-OMat, first guess at the structure, which DFT may not use (9 atoms): 10 s on 4 vCPUs (AMD EPYC).", "r²SCAN+U+rVV10 single point (9 atoms, 4×4×4 k-mesh, spin-polarised): 59 s on 4 vCPUs (Intel Xeon).", "r²SCAN+U+rVV10 search for the lowest filling of the orbitals, 4 runs (9 atoms, 12 k-points, spin-polarised, light settings): 14 s to 2.5 min each on 4 vCPUs (AMD EPYC), summing to 6.2 min.", "r²SCAN+U+rVV10 single point, 15 runs (9 atoms): from 5 s (36 k-points, light settings) to 22 s (4×4×4 k-mesh, spin-polarised) on 4 vCPUs, summing to 3.2 min.", "r²SCAN+U+rVV10 single point, 5 runs (18 atoms, spin-polarised, light settings): from 8 s (24 k-points) to 17 s (18 k-points) on 16 vCPUs, summing to 64 s.", "r²SCAN+U+rVV10 relaxation, 6 runs (spin-polarised): from 11 s (9 atoms, 144 k-points, 2 steps) to 50 s (18 atoms, 72 k-points, 2 steps) on 16 vCPUs, summing to 2.4 min.", "r²SCAN+U+rVV10 single point with band energies, 2 runs (9 atoms, 144 k-points, spin-polarised): 20 s (bands at 90 k-points) and 22 s (bands at 10 k-points) on 16 vCPUs (Intel Xeon).", "Together these used 1.8 vCPU-hours."]}}